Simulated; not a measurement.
{"formula": "La6InBi", "space_group": "P4/mmm", "property": "electric field gradients and quadrupole couplings", "method": {"name": "r²SCAN", "program": "dft", "known_error": "In our tests on 74 crystals, none a known magnet or with a U, 83 quadrupole couplings lay typically 10% from the measured ones, but small ones can be far off, and in four salts with nearly degenerate d orbitals Fe's Mössbauer splittings were mostly 1.6 to 3 times too large."}, "notes": ["The gradients are for atoms at rest. Vzz is the tensor's principal value of largest size. A coupling is the size of eQVzz/h, for the isotope's tabulated quadrupole moment Q (Stone, IAEA, INDC(NDS)-0833, 2021, and for Bi arXiv:2503.19488). A site's number counts its element's sites in the structure's order. The gradients are calculated with harder PAW data than usual, which can change the gradients at elements other than Bi by about a tenth.", "Spin–orbit coupling is left out, which can move the gradients at and beside In and Bi. In our tests it moved some heavy elements' by next to nothing, and Bi's in Bi₂Se₃ by over half.", "At La1, La2, La3 and In, a coarser mesh of k-points may change the gradient by up to a quarter, or by 0.04 × 10²¹ V/m² where it is small.", "The gradients are those of the magnetic state, whose order, uneven filling of the orbitals or slight distortion can give a site a gradient or an asymmetry that the structure's symmetry forbids. Where it makes a site's atoms differ, the largest is given. An NQR line leaves out the hyperfine field of that order, which would split it."], "caution": "The crystal's structure or ground state is in some doubt; see the notes after the results.", "structure": {"cell": {"a": 5.085, "c": 10.133}, "sites": [["La", "1a", 0, 0, 0], ["La", "1b", 0, 0, 0.5], ["La", "4i", 0, 0.5, 0.2486], ["In", "1c", 0.5, 0.5, 0], ["Bi", "1d", 0.5, 0.5, 0.5]], "relaxed_in": "r²SCAN", "starting_structure": "a calculated one from the Alexandria database"}, "values": {"sites": {"La1": {"Vzz_1e21_V_per_m2": 14.7, "asymmetry": 0.0, "isotope": "139La", "quadrupole_coupling_size_MHz": 73.1, "highest_NQR_line_MHz": 15.7}, "La2": {"Vzz_1e21_V_per_m2": 8.17, "asymmetry": 0.0, "isotope": "139La", "quadrupole_coupling_size_MHz": 40.7, "highest_NQR_line_MHz": 8.73}, "La3": {"Vzz_1e21_V_per_m2": 11.8, "asymmetry": 0.03, "isotope": "139La", "quadrupole_coupling_size_MHz": 58.9, "highest_NQR_line_MHz": 12.6}, "In": {"Vzz_1e21_V_per_m2": -2.0, "asymmetry": 0.0, "isotope": "115In", "quadrupole_coupling_size_MHz": 37.3, "highest_NQR_line_MHz": 6.22}, "Bi": {"Vzz_1e21_V_per_m2": -2.41, "asymmetry": 0.0, "Vzz_axis": "along c", "isotope": "209Bi", "quadrupole_coupling_size_MHz": 24.6, "highest_NQR_line_MHz": 4.1}}}, "ground_state": {"method": "r²SCAN", "program": "dft", "energy_above_hull_meV_per_atom": 44, "magnetic_order": "ferromagnetic", "kind_of_order_is_decided_in_this_method": false}, "notes_on_the_results": {"notes": ["By Löwdin's projections, Bi's p orbital along the axis of Vzz holds 1.21 electrons, and the two across it 1.21 each on average. These counts move charge from anions to cations, so they compare only between sites with like neighbours, and to about 0.03 electron. In our tests an imbalance of under 0.2 electron followed the gradient poorly.", "The remaining notes are on the crystal's structure and ground state.", "The magnetic order is undecided, since the lowest states are too close to rank with confidence. DFT often gives a metal weak moments that the real one lacks, so this one's may not be real."]}, "run_times": {"this_property": ["r²SCAN single point with electric field gradients, 2 runs (8 atoms, spin-polarised, 800 eV cutoff): 87 s (810 k-points) and 2.9 min (1,536 k-points) on 16 vCPUs (AMD EPYC).", "r²SCAN single point (8 atoms, 392 k-points, spin-polarised): 1.9 min on 4 vCPUs (AMD EPYC).", "Together these used 77 vCPU-minutes."]}}